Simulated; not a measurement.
{"formula": "TaVPd", "space_group": "P4/nmm", "property": "optical response and colour of a metal", "method": {"name": "r²SCAN", "program": "dft", "known_error": "In our tests on 21 metals, its reflectance near 633 nm missed the measured one by 4 percentage points in the median, but by 19 to 28 in copper, TiN and AuAl₂, and in an earlier test by 38 in VN."}, "notes": ["The spectrum is that of independent particles, without local fields or spin–orbit coupling. The free electrons' damping isn't calculated, but taken as 0.1 eV. The transitions between bands are smeared by 0.1 eV, and their lifetimes, which would smooth peaks and dips, are left out.", "A reflectance is a flat surface's at normal incidence, and the colour is that of its mirror reflection in daylight. They and ε are means over polarisations. The film is free-standing and has that mean ε, and the sunlight is AM1.5G. The sphere is far smaller than the wavelength, and a value for a range is a mean over photon energy. The dip is the lowest clear local minimum from 390 to 750 nm, and its place is only rough.", "The lowest plasmon is taken as the first energy at which ε₁ rises through zero with an ε₂ under 2, or under 5 if that zero is sharp. The strongest peak of energy loss can lie far higher. Over 8 eV ε₁ often grazes zero, so the plasmon can be many eV wide, and another zero could have counted. Its energy hasn't been tested against measurement."], "values": {"unscreened_plasma_energy_of_free_electrons_eV": 4.68, "least_unscreened_plasma_energy_over_polarisations_eV": 3.45, "polarisation_of_plasmon_and_onset": "across c", "lowest_plasmon_eV": 11.91, "interband_onset_eV": null, "reflectance_percent": {"450 nm": 57, "550 nm": 57, "633 nm": 58, "650 nm": 57}, "permittivity_at_633_nm": {"ε1": 4.8, "ε2": 30}, "dip_in_reflectance": {"wavelength_nm": 410, "reflectance_percent": 49}, "interband_ε2": {"0.5 eV": 26, "0.75 eV": 34, "1 eV": 31, "1.25 eV": 32, "1.5 eV": 34, "2 eV": 29, "3 eV": 17, "5 eV": 9.9}, "colour_CIELAB": {"L*": 80, "a*": 0, "b*": 1, "C*": 1}, "sunlight_absorbed_by_an_opaque_piece_percent": 41, "daylight_through_a_10_nm_film_percent": 16, "width_of_hyperbolic_range_eV": 0.0, "absorption_of_a_small_sphere_in_water_um2_per_um3": {"400 to 700 nm": 11, "700 to 1350 nm": 4.0}, "mean_interband_ε2_from_800_to_2500_nm": 32}, "structure": {"origin_choice": 2, "cell": {"a": 3.152, "c": 9.312}, "sites": [["Ta", "2c", 0.25, 0.25, 0.2463], ["V", "2c", 0.25, 0.25, 0.9256], ["Pd", "2c", 0.25, 0.25, 0.5936]], "relaxed_in": "r²SCAN", "starting_structure": "a calculated one from the Alexandria database"}, "ground_state": {"method": "r²SCAN", "program": "dft", "energy_above_hull_meV_per_atom": 49, "magnetic_order": "none"}, "notes_on_the_results": {"notes": ["The free electrons' plasma energy is 4.68 eV (5.2 across c and 3.5 along c). The plasmon is given for light polarised across c, where the crystal conducts best. That polarisation's ε₁ first rises through zero at 1.09 eV, but with an ε₂ of 32 that is too damped to count as a plasmon. The lowest zero that is sharp, or has little loss, is the plasmon at 11.91 eV.", "Up to 8 eV, the mean ε₂ of the transitions between bands has a local peak of 37 at 0.8 eV. For light polarised across c, the ε₂ of the transitions between bands is already over 1 at 0.3 eV, the lowest energy that is looked at, so no onset is given. A clear window, in which it stays under 1 just above the plasmon, is looked for only where the plasmon lies under 5 eV.", "Between 0.5 and 5 eV, a small sphere of it in water absorbs with its most prominent peak at 2.92 eV, where its cross-section for each volume is 18 μm² per μm³ and ε is 0.27 + 15i for the polarisation that absorbs most. By 5 eV that cross-section has risen further, to 53. The sphere's plasmon needs ε₁ near −3.5 and a small ε₂.", "From 0.53 eV to 1.08 eV, ε₁ is negative for one polarisation and positive for another, and that is the widest of several such stretches. But to count as hyperbolic it has to be larger in size than ε₂ in both, and no such range is 0.05 eV wide. Within that stretch it comes nearest at 0.68 eV, where ε is −22 + 38i across c and 17 + 35i along c."]}, "run_times": {"this_property": ["r²SCAN single point with independent-particle optics (6 atoms, 600 k-points, 300-point k-mesh for the optics, 105 bands, k·p interpolation between the k-points): 43 s on 4 vCPUs (AMD EPYC)."]}}